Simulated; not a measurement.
{"formula": "Ba2CrO4", "space_group": "Pnma", "property": "surface energy and band edges", "of": {"face": "(0 0 1)", "termination": "Ba, with 2 O at 0.51 Å beneath it as cut"}, "method": {"name": "r²SCAN+U (U = 1 eV on Cr) on a slab, with HSE06 for the band edges that are marked so", "program": "dft", "known_error": "Magnets with a gap are untested, and on ten faces of other crystals ionisation energies were on average 0.8 eV too low in r²SCAN and 0.4 eV off in HSE06, and up to 1.7 and 1.1 too low. No slab in those tests had a U."}, "notes": ["The slab was started in the crystal's magnetic order, and no other was tried at the face.", "The band edges are the crystal's own, and leave out the face's states in the gap.", "The moments are sizes, for each element's outermost atoms, however deep those lie. Each is within a sphere whose radius is about 0.4 of its atom's shortest bond, so a change in that bond at the face changes the value by that alone.", "In the slab's middle, the orbitals that have a U started from the crystal's own filling. Near its faces they went on from a thinner slab's, which had started from that too. The free atoms were slightly shaken. The outer ions' other fillings weren't searched, and one may lie lower.", "The slab is bare and stoichiometric. A learned potential (PET-OMat) chose its cut and starting positions, from which r²SCAN+U relaxed it, with its middle held. A reconstruction may have been missed.", "The remaining notes are on the crystal's structure and ground state.", "In our tests on oxides, the gap in r²SCAN with a U missed measured ones by 0.5 eV on average, and was about as often too wide as too narrow.", "r²SCAN+U can choose the wrong magnetic order, or give one to a crystal that really has none."], "caution": "Some of these results are doubtful; see the notes after them.", "structure": {"cell": {"a": 7.637, "b": 5.9, "c": 10.526}, "sites": [["Ba", "4c", 0.0059, 0.25, 0.1961], ["Ba", "4c", 0.3494, 0.25, 0.9262], ["Cr", "4c", 0.2816, 0.25, 0.5783], ["O", "4c", 0.0107, 0.25, 0.9197], ["O", "4c", 0.1888, 0.25, 0.4217], ["O", "8d", 0.1915, 0.0046, 0.648]], "relaxed_in": "r²SCAN+U (U = 1 eV on Cr)", "starting_structure": "a calculated one from the Materials Project", "slab": {"atoms": 56, "thickness_A": 21.1, "surface_cell": {"a": 5.9, "b": 7.64, "gamma": 90.0}}}, "values": {"surface_energy_J_per_m2": 0.6, "ionisation_energy_eV": 2.34, "electron_affinity_eV": 0.51, "ionisation_energy_hse06_eV": 3.35, "electron_affinity_hse06_eV": 0.09, "filled_surface_states_above_valence_top_eV": 0.23, "tensile_surface_stress_averaged_over_directions_N_per_m": 0.4, "outer_atoms_move_out_from_slab_middle_A": {"Ba": -0.17}, "moment_within_spheres_of_topmost_atoms_μB": {"Cr": 1.47}, "their_moment_within_spheres_in_the_crystal_μB": {"Cr": 1.48}}, "ground_state": {"method": "r²SCAN+U", "program": "dft", "energy_above_hull_meV_per_atom": 0, "magnetic_order": "ferrimagnetic", "kind_of_order_is_decided_in_this_method": false}, "notes_on_the_results": {"notes": ["In HSE06 the crystal and the slab may have their open shells in different states, so its band edges are less sure.", "The cut breaks 13.3 Ba–O (2.69 to 2.76 Å) bonds per nm², besides 8.9 Ba–O (3.48 Å) contacts, for the two new faces together.", "The remaining notes are on the crystal's structure and ground state.", "The magnetic order is undecided, since the lowest states are too close to rank with confidence.", "The gap depends on the order: in r²SCAN+U and on the same k-points, another state, with opposed spins and no net moment, has a gap that is 0.08 eV wider."]}, "run_times": {"this_property": ["The learned potential PET-OMat, first guess at the structure, which DFT may not use (28 atoms): 7 s on 4 vCPUs (AMD EPYC).", "The learned potential PET-OMat, screening and relaxations of candidate slabs, 4 runs: from 2.3 min (at most 96 atoms, 1 face) to 10 min (at most 96 atoms, 11 faces) on 16 vCPUs (Intel Xeon), summing to 19 min.", "r²SCAN+U relaxation in a fixed cell, 13 runs (spin-polarised): from 27 s (28 atoms, 32 k-points, 6 steps) to 6.0 min (84 atoms, 6 k-points, cell with vacuum, 8 steps) on 16 vCPUs, summing to 37 min.", "r²SCAN+U single point, 17 runs (spin-polarised): from 10 s (28 atoms, 6 k-points, cell with vacuum) to 5.3 min (84 atoms, 15 k-points, cell with vacuum) on 16 vCPUs, summing to 23 min.", "r²SCAN+U single point with band energies, 5 runs (spin-polarised): from 16 s (28 atoms, 18 k-points, bands at 1 k-point) to 7.3 min (84 atoms, 15 k-points, bands at 22 k-points, cell with vacuum) on 16 vCPUs, summing to 20 min.", "HSE06 single point with band energies (28 atoms, 18 k-points, bands at 2 k-points, spin-polarised): 83 s on 16 vCPUs (Intel Xeon).", "HSE06 single point (28 atoms, 6 k-points, spin-polarised, cell with vacuum): 23 min on 16 vCPUs (Intel Xeon).", "HSE06 single point, unfinished, 3 runs (56 atoms, 6 k-points, spin-polarised, cell with vacuum): 5.0 to 10 h each on 16 vCPUs, summing to 22 h.", "Together these used 379 vCPU-hours.", "These runs were for 4 cuts of its faces together."]}}